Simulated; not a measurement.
{"formula": "GeO", "space_group": "Imm2", "property": "spin–orbit splittings at the band edges", "method": {"name": "r²SCAN with spin–orbit coupling", "program": "dft", "known_error": "In our tests on 11 semiconductors with no atom heavier than tellurium, r²SCAN's split-off energies were typically 5% under the measured ones (in Carrier and Wei, arXiv:cond-mat/0403409), while its gaps are usually too narrow, and its spin splittings have had only one test against measurement (Sakano et al., arXiv:1205.3005)."}, "notes": ["The bands, and so the gap, were made self-consistent with spin–orbit coupling, with no atom moved.", "Coordinates of k are in the reciprocal axes of the conventional cell.", "The remaining notes are on the crystal's structure and ground state.", "The gap in r²SCAN+rVV10 is typically 20 to 30% too narrow, by our tests."], "caution": "The crystal's structure or ground state is in some doubt; see the notes after the results.", "structure": {"cell": {"a": 2.956, "b": 12.973, "c": 4.137}, "sites": [["Ge", "4d", 0, 0.1606, 0], ["O", "4d", 0, 0.2887, 0.244]], "relaxed_in": "r²SCAN+rVV10", "starting_structure": "a calculated one from the Alexandria database"}, "values": {"r²SCAN_gap_without_the_coupling_eV": 2.63, "r²SCAN_gap_with_the_coupling_eV": 2.6, "valence_top_at": "near k = (0.28, 0.02, 0)", "conduction_bottom_at": "near k = (0.47, 0.01, 0)", "valence_spin_splitting_meV": 2, "conduction_spin_splitting_meV": 64}, "ground_state": {"method": "r²SCAN+rVV10", "program": "dft", "energy_above_hull_meV_per_atom": 265, "magnetic_order": "none"}, "notes_on_the_results": {"notes": ["Without the coupling, neither edge is a threefold level that lies clear of the other bands, so no split-off energy is given.", "Spins at the valence edge: the band's two branches lie 1.9 meV apart. The edge is a valley away from the k-points at which time reversal makes them meet, so it has no linear coefficient.", "Spins at the conduction edge: the band's two branches lie 64 meV apart, with their spins along [0 1 0]. The edge is a valley away from the k-points at which time reversal makes them meet, so it has no linear coefficient. Of such points the band comes nearest to the edge at the zone-boundary point k = (0.5, 0.5, 0), 122 meV higher, near which its branches part by 2αk, with α of 0.36 eV Å roughly along [3 1 0], 0.10 along [0 0 1], and next to nothing at right angles to both.", "The remaining notes are on the crystal's structure and ground state.", "Another structure of this formula, one built by analogy with a form of PbO, in space group Pca2_1, lies 95 meV per atom below the crystal."]}, "run_times": {"this_property": ["r²SCAN single point, 2 runs (4 atoms): 5 s (120 k-points) and 9 s (560 k-points) on 4 vCPUs (AMD EPYC).", "r²SCAN single point with band energies, 3 runs (4 atoms, 120 k-points): from 4 s (bands at 15 k-points) to 11 s (bands at 143 k-points) on 4 vCPUs (AMD EPYC), summing to 20 s.", "r²SCAN+SOC single point with band energies (4 atoms, 120 k-points, with a search for the band edges over many further k-points): 17 s on 4 vCPUs (AMD EPYC).", "Together these used 3.4 vCPU-minutes."]}}